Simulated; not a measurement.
{"formula": "Ba2GeBi2", "space_group": "P2_1/c", "property": "relaxed structure and formation energy", "method": {"name": "r²SCAN+rVV10", "program": "dft"}, "notes": ["A learned potential took the relaxation's first steps, and DFT finished it. No distortion of lower symmetry was looked for, except any that an order of spins or orbitals brings, so the crystal may be unstable against one.", "The values with spin–orbit coupling rest on a further run, with no atom moved. All the others leave it out.", "The hull is built from a list of measured and predicted phases of these elements, in the same method. Most of those were relaxed by a learned potential and then loosely by DFT, which in a few left the potential's cell as it was.", "Without spin–orbit coupling, which lowers free atoms of Tl, Pb, Bi and Po, the cohesive energy is too high.", "A label such as Ba1 counts that element's sites, in the structure's order.", "The formation energy is relative to bcc Ba, diamond Ge and rhombohedral Bi.", "Our list of phases has no other structure of this formula, so none was compared.", "Its two gaps alone don't show whether spin–orbit coupling has inverted the bands.", "Without spin–orbit coupling, the gap in r²SCAN+rVV10 of a compound of Pb, Bi or Po can be far wider than the real one, as it is in PbTe and Bi₂Te₃.", "With spin–orbit coupling a gap in r²SCAN+rVV10 is usually too narrow, unless the bands are inverted, so it needn't be nearer the real one than the gap without."], "caution": "Some of these results are doubtful; see the notes after them.", "values": {"formation_energy_eV_per_atom": -0.859, "energy_above_hull_meV_per_atom": 31, "cohesive_energy_eV_per_atom": 3.58, "band_gap_eV": 0.27, "gap_is_direct": false, "least_direct_gap_eV": 0.45, "density_g_per_cm3": 6.72, "volume_Å3_per_atom": 37.8, "magnetic_order": "none", "formation_energy_with_spin_orbit_eV_per_atom": -0.859, "band_gap_with_spin_orbit_eV": 0.16, "least_direct_gap_with_spin_orbit_eV": 0.31, "dimensions_of_bonding": 3, "is_polar": false, "nearest_neighbours_Å": {"Ge–Ge": 2.45, "Ge–Bi": 2.7, "Ba–Ge": 3.5, "Ba–Bi": 3.53}, "neighbours": {"Ba1": "6 Bi at 3.53 to 3.75 Å and 1 Ge at 3.80 Å", "Ba2": "2 Ge at 3.50 and 3.53 Å, 6 Bi at 3.53 to 3.81 Å and 1 Ba at 3.86 Å [2 more Ge at 3.99 to 4.03 Å]", "Ge": "1 Ge at 2.45 Å, 2 Bi at 2.70 and 2.71 Å and 3 Ba (1 at 3.50, 1 at 3.53 and 1 at 3.80 Å) [2 more Ba at 3.99 to 4.03 Å]", "Bi1": "1 Ge at 2.71 Å and 6 Ba at 3.53 to 3.77 Å", "Bi2": "1 Ge at 2.70 Å and 6 Ba at 3.54 to 3.81 Å"}, "lowest_mixture_of_other_formulas": [{"formula": "Ba2Bi3", "space_group": "Immm", "share_of_atoms": 0.538, "formation_energy_eV_per_atom": -0.952, "structure_is_from": "the Materials Project"}, {"formula": "BaGe2", "space_group": "Pnma", "share_of_atoms": 0.3, "formation_energy_eV_per_atom": -0.644, "structure_is_from": "the Materials Project"}, {"formula": "Ba11Bi10", "space_group": "Immm", "share_of_atoms": 0.162, "formation_energy_eV_per_atom": -1.142, "structure_is_by_analogy": true}], "energy_above_that_mixture_meV_per_atom": 31}, "structure": {"cell": {"a": 9.378, "b": 10.249, "c": 8.184, "beta": 106.06}, "sites": [["Ba", "4e", 0.0119, 0.1401, 0.255], ["Ba", "4e", 0.4886, 0.1631, 0.1141], ["Ge", "4e", 0.3706, 0.5338, 0.977], ["Bi", "4e", 0.2385, 0.0992, 0.6817], ["Bi", "4e", 0.2427, 0.6056, 0.6527]], "relaxed_in": "r²SCAN+rVV10", "before_relaxation": {"source": "a guess, made by putting other elements into another crystal's structure, and relaxing or resizing it with learned potentials", "space_group": "P2_1/c", "cell": {"a": 9.451, "b": 10.415, "c": 8.275, "beta": 105.9}, "sites": [["Ba", "4e", 0.012, 0.1395, 0.2543], ["Ba", "4e", 0.4884, 0.1642, 0.1151], ["Ge", "4e", 0.3715, 0.5272, 0.9749], ["Bi", "4e", 0.2398, 0.0987, 0.6801], ["Bi", "4e", 0.2442, 0.6052, 0.6576]]}}, "notes_on_the_results": {"notes": ["With a gap as narrow as this crystal's, r²SCAN+rVV10 can put the wrong valley lowest, as it does in Ge.", "The relaxed crystal is itself among the listed phases, one built by analogy with a form of Ba₂GeAs₂.", "No moments survive from a start with parallel spins.", "The band gap is indirect, from Γ to a point near k = (0.17, 0, 0.37). The least direct gap lies at Γ. Here k is in the reciprocal axes of the conventional cell."], "on_the_method": {"known_error": "On compounds with a large volume per atom in our tests, it missed measured formation enthalpies by 0.06 eV per atom and volumes by 1.7% on average. Its competing phases and elements may have used any of our builds. Put on one zero, their energies agreed within 0.13 meV per atom in nine of ten, but about one magnetic run in fifty ended in another state."}}, "run_times": {"relaxation_and_ground_state": ["The learned potential PET-MAD, first guess at the structure, which DFT may not use (20 atoms): 13 s on 4 vCPUs (AMD EPYC).", "r²SCAN+rVV10 single point (20 atoms, 16 k-points, spin-polarised): 13 s on 16 vCPUs (AMD EPYC).", "r²SCAN+rVV10 single point (20 atoms, 20 k-points): 25 s on 4 vCPUs (AMD EPYC).", "r²SCAN+rVV10 relaxation, 2 runs (20 atoms): 18 s (60 k-points, 2 steps) and 32 s (24 k-points, 9 steps) on 16 vCPUs (AMD EPYC).", "r²SCAN+rVV10 single point with band energies, 3 runs (20 atoms, 36 k-points): from 18 s (bands at 11 k-points) to 45 s (bands at 87 k-points) on 16 vCPUs (AMD EPYC), summing to 82 s.", "r²SCAN+rVV10+SOC single point with band energies, 2 runs (20 atoms, 20 k-points): 44 s (bands at 14 k-points) and 45 s (with a search for the band edges over many further k-points) on 16 vCPUs (AMD EPYC).", "Together these used 65 vCPU-minutes."]}}